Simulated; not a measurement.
{"formula": "SmAsSe", "space_group": "P4/nmm", "property": "Bader charges", "method": {"name": "r²SCAN, with Bader's analysis of the density", "program": "our DFT code", "known_error": "In our tests on ten compounds of lanthanides with 4f in the core, our DFT code's charge on the lanthanide was 0.03 to 0.08 e higher than VASP's, and no other element's differed by more."}, "notes": ["A Bader charge is not an oxidation state: in a salt it's usually smaller, and in an alloy it also counts how the atoms share the space.", "Our own script averages the atoms' charges, and gives any maximum of the density on a bond between two like atoms of a non-metal or metalloid to those atoms.", "Electrons between the atoms, as in an electride, count as an atom's unless the density has a maximum there.", "The remaining notes are on the crystal's structure and ground state.", "A real form can lie above another if it is made at high pressure or temperature. DFT can also misrank two forms, as r²SCAN puts rutile above anatase, and hcp Co above bcc.", "Sm is calculated as trivalent, with its 4f electrons held in the core, so their moment and levels are left out. Its PAW file is pslibrary's, regenerated with an added f projector that was set by agreement with VASP.", "Sm's empty 4f level may really lie below the conduction band, and narrow the gap."], "caution": "The crystal's structure or ground state is in some doubt; see the notes after the results.", "structure": {"origin_choice": 2, "cell": {"a": 3.957, "c": 8.933}, "sites": [["Sm", "2c", 0.25, 0.25, 0.278], ["As", "2a", 0.75, 0.25, 0], ["Se", "2c", 0.25, 0.25, 0.625]], "relaxed_in": "r²SCAN", "starting_structure": "a calculated one from the Materials Project"}, "values": {"mean_charges_e": {"Sm": 1.78, "As": -0.56, "Se": -1.22}, "mean_basin_volumes_Å3": {"Sm": 17.6, "As": 23.9, "Se": 28.4}}, "ground_state": {"method": "r²SCAN", "program": "our DFT code", "energy_above_hull_meV_per_atom": 35, "magnetic_order_without_4f_moments": "none"}, "notes_on_the_results": {"notes": ["The remaining notes are on the crystal's structure and ground state.", "The crystal lies 35 meV per atom above another structure of this formula, one from the Materials Project in space group Pnma."]}, "run_times": {"this_property": ["Our DFT code, r²SCAN single point with Bader charges (6 atoms, 294 k-points): 11 s on 4 vCPUs (AMD EPYC)."]}}